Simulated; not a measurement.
{"case": "Y in place of Co at the interface of CoSi₂(001) on Si(001), with half a plane of Co", "method": "The results below are calculated by density functional theory, and not measured. Each follows the name of its functional. The learned potential PET-MAD relaxed 134 starting structures. From its lowest, undistorted sites and displacements of the best, r²SCAN in our DFT code (PAW, 500 eV, Gaussian smearing of 0.1 eV) relaxed 17 to 0.02 eV/Å on a shifted 3×3 k-mesh, and gave the listed sites' values on 6×6. The slab has a dipole correction. Its two ends are held, at the distance that PET-MAD's relaxation or else the clean cell gave, unless r²SCAN's stress across it was over 0.3 GPa and so reset that. HSE06, also in our DFT code, ran on the whole cell at r²SCAN's structures. Its value is its difference from r²SCAN on 4×4, added to r²SCAN's. Taking that on 3×3 instead moves the energies and shifts that are given by up to 0.05 eV. For 3 of HSE06's sites our DFT code warned that a state with a gap or unpaired electrons might lie lower, which wasn't pursued. Band edges are the bulk crystal's in the same functional, placed in the cell by the potential at its atoms. For the lower density, only each region's lowest site, and any undistorted rival of a distorted one, were relaxed again by r²SCAN in a wider cell, with spin where they had it and values on 3×3. The meshes leave a change of under about 0.03 eV between the densities unresolved. A site has spin only where a moment is given. Nothing has spin–orbit coupling.", "check_against_measurements": "This method failed its check against measurements: r²SCAN missed 14 segregation and partition energies at silicides and germanides by 0.46 eV (root mean square), against 0.28 eV for guessing zero, though nearly all of those rest on one study each and about half weren't at equilibrium. Its shifts at the lowest site missed 22 measured changes in the effective barrier, mostly at unknown densities of dopant, by 0.26 eV, against 0.29 eV for guessing no change, and had the right sign for only 11 of the 15 that were 0.1 eV or more. No measurement tested the segregation energy from the semiconductor's interior, which site is lowest, the barriers themselves, or any value in HSE06 or at the lower density.", "numerical_checks": "In 24 cases at contacts, r²SCAN single points in VASP came within 0.08 eV of our DFT code's for one segregation energy each and any shift, and a finer k-mesh moved those by up to 0.04 eV. A longer search found no lower site for that energy but for a form of Se in Si that only a dense sheet can take. A slab thinner by a fifth moved four dopants' energies at one contact by up to 0.07 eV from the semiconductor's interior and 0.13 eV from the metal's.", "limits": "This is one ordered interface at 0 K, with one dopant atom in each cell. It has no steps, dislocations, vacancies, clusters or second phases, which can dominate a real sample, and nothing tests whether so much of the dopant would dissolve.", "interface": "Calculated figures here are r²SCAN's, unless another method is named. CoSi₂ (fluorite type, space group Fm-3m, with a = 5.32 Å before straining) is laid with its (001) face on Si(001), and its [1 0 0] direction along the semiconductor's [1 0 0]. The semiconductor has r²SCAN's own lattice, and the contact is strained to fit it, by +2.4% both along that direction and across it. That leaves it under a mean tension of 3.8 GPa, which a relaxed film lacks. That stress lowers a dopant's energy inside the contact by about 0.12 eV for each 5 Å³ that it adds, and does the opposite for one that shrinks the crystal. The Si ends in a plane of 4 Si, with 2 bonds between those atoms. The next plane has 2 Co, and the one over it 8 Si. The bonds from the semiconductor to the contact, up to 1.2 times the sum of the covalent radii, are 6 Si–Co of 2.31 to 2.32 Å and 4 Si–Si of 2.37 to 2.48 Å. The slab has 30 Å of the semiconductor under 14 Å of the contact. The contact's far face is held on the strained crystal's sites, and is bare. Hydrogen closes every bond of the semiconductor's far face. The learned potential PET-MAD searched over where each crystal ends and how the two lie, with single atoms of Co and Si added or removed, and r²SCAN relaxed 10 of its lowest structures. The lowest of those was taken. Short anneals with that potential then found no lower arrangement of the same atoms. The search may have missed a lower structure, and kept only abrupt ones, so any mixing or further reaction of the two crystals is left out. The structure wasn't compared with a measured one.", "definitions": "The segregation energy is that of the cell with Y on the lowest site found at the interface, less that with it on the lowest found in one side's interior, both in place of Co. It is negative where the dopant prefers the interface, which reaches from about 3.8 Å under the boundary to 3.8 Å over it. The boundary is the height at which Si, below, meets CoSi₂. The energies in sites count from that lowest site at the interface. Every cell is neutral and has one dopant, so in an interior too the dopants form a sheet. Its carriers can pass to the other side, 1 to 2 nm away, so that reference isn't a bulk crystal's at a set Fermi level. The shift is the doped cell's barrier for electrons less the clean cell's, from the electrostatic potential at the deep atoms of each side, so that it includes any band bending in the first 1 to 2 nm. The barrier for holes changes by as much the other way. A barrier lies between the Fermi level and a band edge of bulk Si, and is negative where the Fermi level is in that band. Y was also tried in place of Si or as an interstitial, with DFT only where the potential put that near the lowest. Sites that replace different atoms are compared at the chemical potentials that the crystals Si and CoSi₂ set.", "warnings": ["In r²SCAN the fit leaves CoSi₂ under a mean tension of 3.8 GPa, which can move a misfitting dopant's energy there by tenths of an eV from a relaxed film's.", "Some of these results are doubtful; see the notes after them."], "dopant_density_in_1e14_per_cm2": 1.69, "segregation_energy_eV": {"from the interior of CoSi₂": {"r2SCAN": -3.74, "HSE06": -3.69}}, "electron_barrier_shift_eV": {"r2SCAN": -0.52, "HSE06": -0.64}, "lowest_site_at_the_interface": {"relaxed_in": "r2SCAN", "place": "the interface", "sort": "in place of Co", "height_over_the_boundary_A": -0.3, "neighbours": "12 Si at 2.70 to 3.39 Å and 2 Co at 2.95 to 3.25 Å", "replaces_atom": 107, "moved_off_that_site_A": 2.9}, "barriers_eV": {"r2SCAN": {"clean": {"for electrons": 0.59, "for holes": 0.19}, "doped": {"for electrons": 0.07, "for holes": 0.71}}, "HSE06": {"clean": {"for electrons": 0.81, "for holes": 0.35}, "doped": {"for electrons": 0.17, "for holes": 0.99}}}, "at_a_lower_density_in_r2SCAN": {"dopant_density_in_1e14_per_cm2": 0.84, "segregation_energy_eV": {"from the interior of CoSi₂": -3.9}, "electron_barrier_shift_eV": -0.31, "neighbours_at_the_interface": "12 Si at 2.78 to 3.39 Å and 2 Co at 2.94 to 3.24 Å"}, "over_all_sorts_of_site_in_r2SCAN": {"lowest_sort": {"at the interface": "as an interstitial", "inside Si": "as an interstitial", "inside CoSi₂": "in place of Si"}, "segregation_energy_eV": {"from the interior of Si": -4.72, "from the interior of CoSi₂": -3.84}, "electron_barrier_shift_eV": -0.48}, "sites": [{"relaxed_in": "r2SCAN", "place": "the interior of Si", "sort": "as an interstitial", "height_over_the_boundary_A": -16.8, "neighbours": "10 Si at 2.58 to 2.89 Å", "counts_as_the_interface": false, "energy_eV": {"r2SCAN": 4.05}, "raises_the_upper_ends_levels_against_the_lowers_by_eV": {"r2SCAN": 0.5}}, {"relaxed_in": "r2SCAN", "place": "the interface", "sort": "in place of Co", "height_over_the_boundary_A": -0.3, "neighbours": "12 Si at 2.70 to 3.39 Å and 2 Co at 2.95 to 3.25 Å", "replaces_atom": 107, "moved_off_that_site_A": 2.9, "counts_as_the_interface": true, "energy_eV": {"r2SCAN": 0.0, "HSE06": 0.0}, "electron_barrier_shift_eV": {"r2SCAN": -0.52, "HSE06": -0.64}}, {"relaxed_in": "r2SCAN", "place": "the interface", "sort": "as an interstitial", "height_over_the_boundary_A": -0.3, "neighbours": "12 Si at 2.68 to 3.37 Å and 3 Co at 2.92 to 3.27 Å", "counts_as_the_interface": true, "energy_eV": {"r2SCAN": -0.67, "HSE06": -0.61}, "electron_barrier_shift_eV": {"r2SCAN": -0.48, "HSE06": -0.61}}, {"relaxed_in": "r2SCAN", "place": "the interface", "sort": "in place of Co", "height_over_the_boundary_A": 0.2, "neighbours": "8 Si at 2.67 to 3.37 Å and 2 Co at 3.36 Å", "replaces_atom": 107, "moved_off_that_site_A": 1.6, "largest_move_of_another_atom_A": 1.4, "counts_as_the_interface": true, "energy_eV": {"r2SCAN": 1.12}, "electron_barrier_shift_eV": {"r2SCAN": -0.51}}, {"relaxed_in": "r2SCAN", "place": "the interior of CoSi₂", "sort": "in place of Co", "height_over_the_boundary_A": 8.3, "neighbours": "8 Si at 2.59 to 2.96 Å and 6 Co at 3.22 to 3.55 Å", "replaces_atom": 129, "moved_off_that_site_A": 0.7, "largest_move_of_another_atom_A": 0.8, "counts_as_the_interface": false, "energy_eV": {"r2SCAN": 3.74, "HSE06": 3.69}}, {"relaxed_in": "r2SCAN", "place": "the interior of CoSi₂", "sort": "in place of Co", "height_over_the_boundary_A": 9.0, "neighbours": "8 Si at 2.59 to 3.00 Å and 6 Co at 3.23 to 3.55 Å", "replaces_atom": 129, "moved_off_that_site_A": 0.8, "largest_move_of_another_atom_A": 0.7, "counts_as_the_interface": false, "energy_eV": {"r2SCAN": 3.81}}, {"relaxed_in": "r2SCAN", "place": "the interior of CoSi₂", "sort": "in place of Si", "height_over_the_boundary_A": 9.6, "neighbours": "4 Co at 2.52 to 2.53 Å and 6 Si at 2.79 to 2.85 Å", "replaces_atom": 148, "counts_as_the_interface": false, "energy_eV": {"r2SCAN": 3.17}}], "change_in_an_electrons_potential_energy": {"about": "In r²SCAN, with the dopant on that lowest site: the median over the other atoms in slices of 4 Å, against the deep atoms of Si.", "height_over_the_boundary_A": [-30, -26, -22, -18, -14, -10, -6, -2, 2, 6, 10, 13], "eV": [0.0, 0.0, 0.0, 0.0, 0.0, -0.01, -0.02, -0.02, 0.39, 0.51, 0.53, 0.52]}, "structures": {"about": "Cartesian positions in Å, both relaxed in r²SCAN. The doped one has the lowest site at the interface, and began from PET-MAD's relaxed structure. Atoms count from 1.", "cell": [[7.6993, 0.0, 0.0], [0.0, 7.6993, 0.0], [0.0, 0.0, 59.4562]], "boundary_z": 38.17, "held_atoms": [1, 2, 9, 10, 17, 18, 25, 26, 33, 34, 35, 36, 37, 38, 39, 40, 144, 145, 146, 152, 153, 154, 160, 161, 162, 168, 169, 170], "clean": ["Si 3.557 3.856 7.873", "Si 3.905 5.781 9.158", "Si 5.825 1.931 10.518", "Si 5.788 3.856 11.878", "Si 0.014 0.006 13.238", "Si 0.016 1.931 14.600", "Si 1.941 5.781 15.961", "Si 1.941 0.007 17.323", "Si 3.557 0.006 7.874", "Si 3.905 1.931 9.159", "Si 5.825 5.781 10.518", "Si 5.788 0.006 11.878", "Si 0.014 3.856 13.239", "Si 0.016 5.781 14.600", "Si 1.941 1.931 15.961", "Si 1.941 3.856 17.321", "Si 7.406 3.856 7.874", "Si 0.055 5.781 9.159", "Si 1.976 1.931 10.518", "Si 1.939 3.856 11.878", "Si 3.863 0.007 13.238", "Si 3.866 1.931 14.600", "Si 5.791 5.781 15.961", "Si 5.790 0.007 17.323", "Si 7.406 0.007 7.874", "Si 0.055 1.931 9.159", "Si 1.976 5.781 10.518", "Si 1.939 0.006 11.878", "Si 3.863 3.856 13.239", "Si 3.866 5.781 14.600", "Si 5.791 1.931 15.961", "Si 5.790 3.856 17.321", "H 2.083 3.855 7.671", "H 4.123 3.855 6.500", "H 2.083 0.006 7.673", "H 4.122 0.007 6.500", "H 0.273 3.855 6.500", "H 5.933 3.857 7.672", "H 5.933 0.007 7.671", "H 0.273 0.007 6.500", "Si 3.866 3.856 18.682", "Si 3.866 5.780 20.045", "Si 5.790 1.933 21.406", "Si 5.790 3.856 22.771", "Si 0.016 0.007 24.124", "Si 0.016 1.927 25.491", "Si 1.940 5.788 26.851", "Si 1.940 0.006 28.226", "Si 3.865 3.859 29.555", "Si 3.866 0.007 18.684", "Si 3.866 1.933 20.045", "Si 5.790 5.780 21.406", "Si 5.790 0.007 22.764", "Si 0.016 3.856 24.133", "Si 0.016 5.786 25.489", "Si 1.940 1.925 26.853", "Si 1.940 3.858 28.199", "Si 3.865 0.006 29.593", "Si 0.016 3.856 18.682", "Si 0.016 5.780 20.045", "Si 1.941 1.933 21.406", "Si 1.941 3.856 22.771", "Si 3.865 0.007 24.124", "Si 3.865 1.927 25.491", "Si 5.790 5.788 26.851", "Si 5.790 0.006 28.226", "Si 0.016 3.859 29.555", "Si 0.016 0.007 18.684", "Si 0.016 1.933 20.045", "Si 1.941 5.780 21.406", "Si 1.941 0.007 22.764", "Si 3.865 3.856 24.133", "Si 3.865 5.786 25.490", "Si 5.790 1.925 26.853", "Si 5.790 3.858 28.199", "Si 0.016 0.006 29.593", "Si 3.865 5.761 30.938", "Si 5.790 1.959 32.291", "Si 5.790 3.851 33.711", "Si 0.015 0.000 34.945", "Si 0.015 1.873 36.401", "Si 1.940 6.361 37.618", "Si 3.865 1.953 30.931", "Si 5.790 5.756 32.300", "Si 5.790 0.013 33.601", "Si 0.015 3.849 35.095", "Si 0.015 5.826 36.381", "Si 1.940 1.075 37.645", "Si 0.016 5.761 30.938", "Si 1.940 1.958 32.291", "Si 1.940 3.851 33.711", "Si 3.865 0.000 34.945", "Si 3.865 1.873 36.401", "Si 5.790 6.361 37.619", "Si 0.016 1.953 30.932", "Si 1.940 5.756 32.300", "Si 1.940 0.013 33.601", "Si 3.865 3.849 35.095", "Si 3.865 5.827 36.380", "Si 5.790 1.075 37.645", "Si 5.792 5.860 39.940", "Si 3.865 7.671 40.126", "Co 1.940 3.902 41.132", "Si 3.865 3.863 42.520", "Si 1.940 5.732 42.592", "Co 0.015 1.969 43.853", "Co 3.865 1.752 38.726", "Si 5.790 1.854 39.991", "Si 3.865 3.625 39.972", "Co 1.940 7.674 41.364", "Si 3.865 0.022 42.622", "Si 1.940 1.966 42.557", "Co 0.015 5.757 43.863", "Si 1.939 5.860 39.940", "Si 0.015 7.670 40.125", "Co 5.790 3.902 41.132", "Si 0.015 3.862 42.520", "Si 5.789 5.732 42.592", "Co 3.865 1.969 43.853", "Co 0.015 1.753 38.726", "Si 1.940 1.854 39.990", "Si 0.015 3.625 39.971", "Co 5.790 7.674 41.364", "Si 0.015 0.023 42.622", "Si 5.790 1.966 42.557", "Co 3.865 5.757 43.863", "Si 1.940 1.945 45.166", "Si 0.015 3.859 45.186", "Co 5.790 0.016 46.464", "Si 1.940 5.786 45.166", "Si 0.015 0.015 45.166", "Co 5.790 3.866 46.477", "Si 5.790 1.945 45.166", "Si 3.865 3.859 45.186", "Co 1.940 0.016 46.464", "Si 5.790 5.786 45.166", "Si 3.865 0.015 45.166", "Co 1.940 3.866 46.477", "Si 0.015 0.023 47.770", "Si 5.790 1.938 47.780", "Co 3.865 5.795 49.073", "Si 5.789 5.793 50.374", "Si 3.865 0.018 50.376", "Co 1.940 3.868 51.663", "Si 3.865 3.868 52.956", "Si 1.940 5.793 52.956", "Si 0.015 3.866 47.774", "Si 5.790 5.790 47.776", "Co 3.865 1.942 49.078", "Si 5.789 1.942 50.372", "Si 3.865 3.868 50.377", "Co 1.940 0.018 51.663", "Si 3.865 0.019 52.956", "Si 1.940 1.943 52.956", "Si 3.865 0.023 47.770", "Si 1.940 1.938 47.780", "Co 0.015 5.795 49.073", "Si 1.940 5.793 50.374", "Si 0.015 0.018 50.376", "Co 5.789 3.868 51.663", "Si 0.015 3.868 52.956", "Si 5.790 5.793 52.956", "Si 3.865 3.866 47.774", "Si 1.940 5.790 47.775", "Co 0.015 1.942 49.078", "Si 1.940 1.942 50.372", "Si 0.015 3.868 50.377", "Co 5.789 0.018 51.663", "Si 0.015 0.019 52.956", "Si 5.790 1.943 52.956"], "doped": ["Si 3.557 3.856 7.846", "Si 3.905 5.781 9.131", "Si 5.825 1.932 10.493", "Si 5.789 3.857 11.855", "Si 0.015 0.008 13.217", "Si 0.018 1.933 14.579", "Si 1.943 5.784 15.942", "Si 1.943 0.010 17.306", "Si 3.557 0.006 7.847", "Si 3.905 1.931 9.132", "Si 5.825 5.782 10.493", "Si 5.789 0.007 11.855", "Si 0.015 3.858 13.217", "Si 0.018 5.783 14.580", "Si 1.943 1.934 15.942", "Si 1.943 3.859 17.304", "Si 7.406 3.856 7.847", "Si 0.055 5.781 9.132", "Si 1.976 1.932 10.493", "Si 1.940 3.857 11.855", "Si 3.865 0.008 13.217", "Si 3.867 1.933 14.580", "Si 5.792 5.784 15.943", "Si 5.793 0.010 17.306", "Si 7.406 0.007 7.847", "Si 0.055 1.931 9.132", "Si 1.976 5.782 10.493", "Si 1.940 0.008 11.854", "Si 3.864 3.858 13.217", "Si 3.867 5.783 14.580", "Si 5.792 1.934 15.943", "Si 5.793 3.859 17.305", "H 2.083 3.855 7.645", "H 4.123 3.855 6.473", "H 2.083 0.006 7.646", "H 4.122 0.007 6.473", "H 0.273 3.855 6.474", "H 5.933 3.857 7.645", "H 5.933 0.007 7.644", "H 0.273 0.007 6.474", "Si 3.868 3.860 18.667", "Si 3.869 5.784 20.031", "Si 5.794 1.938 21.394", "Si 5.794 3.861 22.761", "Si 0.019 0.012 24.115", "Si 0.020 1.932 25.483", "Si 1.945 5.796 26.844", "Si 1.945 0.013 28.223", "Si 3.867 3.864 29.549", "Si 3.868 0.010 18.669", "Si 3.868 1.937 20.031", "Si 5.794 5.784 21.394", "Si 5.794 0.012 22.753", "Si 0.019 3.862 24.125", "Si 0.019 5.793 25.483", "Si 1.945 1.930 26.844", "Si 1.946 3.863 28.189", "Si 3.869 0.016 29.593", "Si 0.019 3.860 18.667", "Si 0.019 5.784 20.032", "Si 1.944 1.938 21.395", "Si 1.945 3.861 22.762", "Si 3.871 0.012 24.115", "Si 3.872 1.931 25.484", "Si 5.795 5.796 26.849", "Si 5.798 0.014 28.229", "Si 0.026 3.864 29.548", "Si 0.019 0.010 18.670", "Si 0.019 1.937 20.032", "Si 1.944 5.784 21.395", "Si 1.945 0.012 22.755", "Si 3.871 3.862 24.127", "Si 3.871 5.793 25.484", "Si 5.797 1.930 26.849", "Si 5.796 3.863 28.197", "Si 0.025 0.012 29.599", "Si 3.870 5.767 30.931", "Si 5.795 1.971 32.285", "Si 5.797 3.862 33.714", "Si -0.002 0.018 34.950", "Si 0.074 1.876 36.410", "Si 1.942 6.418 37.675", "Si 3.865 1.964 30.935", "Si 5.794 5.758 32.288", "Si 5.806 0.017 33.575", "Si 0.014 3.875 35.110", "Si 0.011 5.876 36.422", "Si 1.990 1.125 37.700", "Si 0.029 5.760 30.939", "Si 1.944 1.966 32.309", "Si 1.946 3.866 33.733", "Si 3.894 0.013 34.913", "Si 3.851 1.820 36.441", "Si 5.721 6.534 37.669", "Si 0.026 1.966 30.934", "Si 1.955 5.766 32.308", "Si 1.936 0.017 33.617", "Si 3.879 3.840 35.125", "Si 3.817 5.871 36.390", "Si 5.813 1.098 37.676", "Si 6.034 5.877 39.985", "Si 3.865 7.710 40.073", "Co 1.960 3.903 41.165", "Si 3.881 3.885 42.513", "Si 1.946 5.767 42.612", "Co 0.013 1.974 43.856", "Y 5.729 3.841 37.860", "Si 5.840 1.859 40.057", "Si 3.803 3.807 39.901", "Co 1.962 7.706 41.339", "Si 3.873 0.005 42.623", "Si 1.936 1.975 42.599", "Co 0.011 5.764 43.858", "Si 1.861 5.856 39.960", "Si 0.046 7.733 40.110", "Co 5.778 3.890 41.114", "Si 0.009 3.867 42.517", "Si 5.776 5.753 42.606", "Co 3.871 1.974 43.843", "Co 0.039 1.847 38.700", "Si 1.975 1.894 40.008", "Si 0.071 3.798 39.943", "Co 5.784 7.695 41.330", "Si 0.025 0.023 42.627", "Si 5.795 1.976 42.603", "Co 3.866 5.764 43.878", "Si 1.942 1.954 45.169", "Si 0.015 3.864 45.180", "Co 5.790 0.021 46.462", "Si 1.938 5.783 45.174", "Si 0.015 0.024 45.165", "Co 5.789 3.866 46.485", "Si 5.792 1.952 45.176", "Si 3.864 3.862 45.179", "Co 1.939 0.019 46.461", "Si 5.791 5.784 45.179", "Si 3.865 0.025 45.164", "Co 1.940 3.869 46.488", "Si 0.015 0.019 47.769", "Si 5.790 1.937 47.779", "Co 3.865 5.795 49.077", "Si 5.790 5.792 50.374", "Si 3.864 0.021 50.379", "Co 1.940 3.868 51.663", "Si 3.865 3.868 52.956", "Si 1.940 5.793 52.956", "Si 0.014 3.867 47.777", "Si 5.789 5.799 47.778", "Co 3.864 1.940 49.073", "Si 5.789 1.943 50.374", "Si 3.864 3.866 50.379", "Co 1.940 0.018 51.663", "Si 3.865 0.019 52.956", "Si 1.940 1.943 52.956", "Si 3.865 0.016 47.771", "Si 1.937 1.937 47.778", "Co 0.015 5.796 49.076", "Si 1.940 5.793 50.374", "Si 0.016 0.020 50.381", "Co 5.789 3.868 51.663", "Si 0.015 3.868 52.956", "Si 5.790 5.793 52.956", "Si 3.866 3.869 47.779", "Si 1.941 5.801 47.779", "Co 0.014 1.939 49.076", "Si 1.939 1.942 50.373", "Si 0.015 3.865 50.381", "Co 5.789 0.018 51.663", "Si 0.015 0.019 52.956", "Si 5.790 1.943 52.956"]}, "notes_on_the_results": {"warnings": ["At the interface r²SCAN puts Y 0.67 eV lower as an interstitial, so the main values aren't those of its lowest site.", "Inside CoSi₂, r²SCAN puts Y 0.57 eV lower in place of Si, so the main value from there isn't counted from its lowest site.", "In r²SCAN the segregation energy from CoSi₂ changes by −0.16 eV at the lower density, so the main value isn't a lone dopant's."]}, "run_times": ["r²SCAN relaxation in our DFT code, 33 runs (170 to 340 atoms): 119 to 998 s each on 16 vCPUs (AMD EPYC).", "search of the dopant's sites with the learned potential PET-MAD (170 atoms): 451 s on 16 vCPUs (Intel Xeon).", "r²SCAN single point in our DFT code, 22 runs (2 to 340 atoms): 3 to 1,179 s each on 16 vCPUs (AMD EPYC).", "run in our DFT code that needed a larger machine (171 atoms): 418 s on 16 vCPUs (AMD EPYC).", "r²SCAN relaxation in our DFT code (171 atoms): 562 s on 32 vCPUs (AMD EPYC).", "run in our DFT code that needed a larger machine, 2 runs (171 atoms): 484 to 597 s each on 32 vCPUs (AMD EPYC).", "r²SCAN single point in our DFT code (171 atoms): 534 s on 60 vCPUs (Intel Xeon).", "HSE06 single point in our DFT code, 7 runs (170 to 171 atoms): 310 to 613 s each on 32 vCPUs (AMD EPYC, Intel Xeon).", "HSE06 single point in our DFT code (171 atoms): 444 s on 60 vCPUs (Intel Xeon).", "HSE06 single point in our DFT code (2 atoms): 7 s on 16 vCPUs (AMD EPYC).", "HSE06 single point in our DFT code (3 atoms): 41 s on 16 vCPUs (AMD EPYC).", "r²SCAN band edges of a bulk crystal in our DFT code, 2 runs (2 atoms): 5 s each on 16 vCPUs (AMD EPYC).", "HSE06 band edges of a bulk crystal in our DFT code (2 atoms): 7 s on 16 vCPUs (AMD EPYC)."]}